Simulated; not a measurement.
{"formula": "CuSCN", "space_group": "R3m", "property": "point defect", "of": {"defect": "N vacancy"}, "method": {"name": "r²SCAN supercell at one k-point, searched from several starting structures in PBEsol, corrected for its size, and set against HSE06's band edges", "program": "VASP 6.6.1, with our DFT code for the band edges and the permittivity, and pydefect 0.10.1 for the correction", "known_error": "Seven anion vacancies' levels were 0.6 eV from measured ones on average; formation energies were 0.5 eV off for Schottky and Frenkel pairs, nearly all in halides, and a like calculation of neutral oxygen vacancies was 0.8 eV off."}, "notes": ["Charges from +3 to −3 were calculated, in a supercell of 48 atoms whose images lie 9.6 Å apart. There, at one mean-value k-point, away from Γ, VASP relaxed twelve defect structures with PBEsol, and then, with r²SCAN, the best at each charge that the defect held. A relaxation stops, often at its first step in the second functional, once it is predicted to gain under 4 meV more in the first or 8 meV in the second, and that gain is counted. One that runs out of steps may have up to 50 meV left. The size correction (after Kumagai and Oba) uses a static permittivity of 4.8 to 6.4 by axis.", "Each charge's spin was chosen at a k-point that splits degenerate levels, and in PBEsol unless another came close there, so a higher one may be the true one. Only the nearest neighbours are listed, so longer bonds may be left out.", "The remaining notes are on the crystal's structure and ground state.", "r²SCAN puts Cu's and Ag's filled d levels too high, so such a compound's gap is typically 0.6 to 1.1 eV too narrow, and can close."], "caution": "Some of these results are doubtful; see the notes after them.", "structure": {"cell": {"a": 3.788, "c": 16.377}, "sites": [["Cu", "3a", 0, 0, 0], ["C", "3a", 0, 0, 0.1862], ["N", "3a", 0, 0, 0.115], ["S", "3a", 0, 0, 0.2876]], "relaxed_in": "r²SCAN", "starting_structure": "a calculated one from the Materials Project"}, "values": {"stable_charges": null, "transition_levels": null, "formation_energy_with_fermi_level_at_valence_band_top_eV": null, "formation_energy_with_fermi_level_in_mid_gap_eV": null}, "ground_state": {"method": "r²SCAN", "program": "our DFT code", "energy_above_hull_meV_per_atom": 286, "magnetic_order": "none"}, "notes_on_the_results": {"notes": ["The band edges are HSE06's, by our DFT code, 3.4 eV apart. Aligned by the mean electrostatic potential, HSE06's valence-band top lies 0.64 eV below r²SCAN's, and its conduction-band bottom 0.37 eV above r²SCAN's, whose gap is 2.41 eV with the supercell's settings. Unless it is said below, a deep level stays put while those edges move, so its depth changes by that edge's shift.", "The defect's levels aren't settled, since at a charge of −3 the whole cell rearranged. Started from the same rearrangement, the perfect supercell gains nothing that matters in PBEsol, so the rearrangement is the defect's own, and reaches too far for this cell.", "The study goes on without counting those runs of the defect, so none of the numbers below is settled. That leaves no calculated state at a charge of −3, though one there may be stable. It may lie far lower, so any formation energy below may be far too high, and any charge beyond those that were calculated is a guess. As the Fermi level rises through the gap, the defect's charge goes from +1 to 0, then −1, then −2. (+1/0) lies 1.01 eV above the valence-band top and 2.42 eV below the conduction-band bottom. (0/−1) lies 1.85 eV above the valence-band top and 1.57 eV below the conduction-band bottom. (−1/−2) lies 3.29 eV above the valence-band top and 0.13 eV below the conduction-band bottom.", "At a charge of +1, one S atom nearby moves 1.1 Å towards the site, and then has 1 C at 1.54 Å. At a charge of 0, with one unpaired electron and 69% of the atoms' spin on one C, its nearest C (at first 1.16 Å away) moves about 0.65 Å inwards. At a charge of −1, with two unpaired electrons and 68% of the atoms' spin on one C, its nearest C (at first 1.16 Å away) moves about 0.55 Å inwards. At a charge of −2, with one unpaired electron and 66% of the atoms' spin on one C, one Cu atom nearby moves 1.1 Å, and then has 1 N at 1.88 Å and 2 S at 2.22 to 2.35 Å, while one other Cu atom moves 1.1 Å towards the site.", "Formation energy, not settled: 2.95 eV with the Fermi level in mid-gap (1.95 eV at the valence-band top and 1.24 eV at the conduction-band bottom), with a chemical potential, counted from the element at 0 K, of 0.00 eV for N. By these energies the crystal can't form from N₂ at 1000 K and 1 bar (−1.03 eV for N), so, of the growths that its competing phases allow, the one that needs the least of that gas is taken, whether or not it is the best. These energies put the crystal 282 meV per atom above its competing phases of other formulas, so it is taken as level with them, which narrows the chemical potentials' range or fixes them.", "At a charge of −1 the defect can capture a hole from the valence-band top, which frees 1.85 eV. Its luminescence isn't settled, since its levels aren't, so these numbers are only for information. The atoms then move, by 2.9 amu^½ Å in mass-weighted distance, and give 0.23 eV to phonons, so the emission peaks at 1.62 eV. Of that relaxation, 0.07 eV is the correction for the cell's size, mostly for the ions' polarisation beyond it. The motion and its forces are only those within the cell. By the forces that set off that motion, the phonons' mean energy is 58 meV, and so the Huang–Rhys factor is 4.0. That makes the band 0.27 eV wide at half its height in the cold, and 0.30 eV at 300 K. The two states' parabolas cross 2.8 eV up, which is the classical barrier to capture without light. Any error in HSE06's gap passes into these energies.", "At a charge of −3 at least one starting structure didn't settle, or rearranged the whole cell, and is left out. That near the conduction-band bottom, and at so high a charge, (−1/−2) may not lie in the gap at all, given the error of the correction for the cell's size.", "These further numbers aren't settled. A state at a charge of −3 isn't counted, since the whole cell rearranged. If it is counted, then by r²SCAN's own states, at +1, 0, −1, −2 and −3, (−1/−3) lies 1.03 eV below the conduction-band bottom."]}, "run_times": {"this_property": ["Our DFT code, r²SCAN single point (4 atoms, 196 k-points): 5 s on 4 vCPUs (Intel Xeon Platinum 8259CL).", "Our DFT code, HSE06 single point with band energies (4 atoms, 196 k-points, bands at 1 k-point): 9 s on 16 vCPUs (AMD EPYC).", "Our DFT code, r²SCAN single point with band energies (4 atoms, 320 k-points, bands at 4 k-points): 3 s on 4 vCPUs (Intel Xeon 6975P-C).", "Our DFT code, r²SCAN DFPT Γ-point phonons, permittivity and Born charges with their ground state (4 atoms, 196 k-points, further k-points of its own for the field's response): 38 s on 4 vCPUs (Intel Xeon Platinum 8259CL).", "pydefect, finite-size charge corrections, 14 runs: 2 to 4 s each on 4 vCPUs, summing to 32 s.", "Its runs, timed or not, include those on the perfect crystal, and any on an element, but not those behind its hull of competing phases."]}}